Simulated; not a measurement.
{"formula": "MgTa2O6", "space_group": "Pmn2_1", "property": "electronic permittivity and Born charges", "method": {"name": "HSE06 perturbation theory, with the ions held, on the structure from r²SCAN", "program": "dft", "known_error": "In our tests of HSE06 on 19 crystals without moments, the electronic permittivity was typically 2% from the measured one, and at worst 35% too low."}, "notes": ["The indices and the reflectance, at normal incidence, hold well below the gap and above the vibrations, and the polarisability is by Clausius and Mossotti's relation. A single permittivity is a mean over directions, and the single index and the reflectance follow from the mean electronic permittivity. The principal indices are listed lowest first, and the birefringence is their spread.", "Tensors have x along a and y in the plane of a and b, and a Born tensor is that of the atom at its site's listed position, with a row for each direction of the field. An element's sites are numbered in the structure's order.", "The structure's stability wasn't tested in HSE06.", "The values leave out spin–orbit coupling.", "The remaining notes are on the crystal's structure and ground state.", "In a wide-gap oxide of Ti, V, Nb, Ta, Mo or W, the gap in r²SCAN is typically 0 to 15% below the measured edge of absorption, by our tests."], "values": {"electronic_permittivity": 4.48, "refractive_index": 2.12, "principal_refractive_indices": [2.06, 2.132, 2.156], "birefringence": 0.096, "reflectance_below_the_gap": 0.128, "electronic_polarisability_Å3_per_formula_unit": 13.6, "electronic_permittivity_tensor": [[4.55, 0, 0], [0, 4.65, 0], [0, 0, 4.25]], "born_charges_e": [{"site": "Mg", "mean": 2.2, "tensor": [[2.24, 0, 0], [0, 2.3, -0.12], [0, -0.01, 2.05]]}, {"site": "Ta", "mean": 7.46, "tensor": [[7.59, -0.34, -1.14], [-0.05, 7.93, -0.69], [1.15, 0.57, 6.87]]}, {"site": "O1", "mean": -2.82, "tensor": [[-5.19, 0, 0], [0, -1.32, -0.06], [0, 0.03, -1.94]]}, {"site": "O2", "mean": -2.94, "tensor": [[-5.79, 0, 0], [0, -1.62, 0.08], [0, -0.17, -1.41]]}, {"site": "O3", "mean": -2.82, "tensor": [[-1.56, -0.15, 0.34], [-0.29, -3.87, -1.94], [0.17, -1.62, -3.03]]}, {"site": "O4", "mean": -2.86, "tensor": [[-1.66, 0.02, 0.32], [0.16, -3.74, 1.98], [0.09, 2.07, -3.19]]}]}, "measured": ["Measured on MgTa2O6 (P42/mnm): refractive index 2.18 (along c, direct focusing in a polarizing microscope).", "Measured on MgTa2O6 (P42/mnm): refractive index 2.07 (in the basal plane, direct focusing in a polarizing microscope)."], "structure": {"cell": {"a": 7.501, "b": 5.493, "c": 5.149}, "sites": [["Mg", "2a", 0, 0.1768, 0], ["Ta", "4b", 0.2475, 0.7387, 0.0233], ["O", "2a", 0, 0.2713, 0.3865], ["O", "2a", 0, 0.7882, 0.1299], ["O", "4b", 0.1827, 0.4356, 0.8545], ["O", "4b", 0.1919, 0.9777, 0.7609]], "relaxed_in": "r²SCAN", "starting_structure": "a calculated one from the Alexandria database"}, "ground_state": {"method": "r²SCAN", "program": "dft", "energy_above_hull_meV_per_atom": 77, "magnetic_order": "none"}, "notes_on_the_results": {"notes": ["The remaining notes are on the crystal's structure and ground state.", "The crystal lies 77 meV per atom above another structure of this formula, one built by analogy with a form of CdTa₂O₆, in space group Pbcn.", "Another structure of this formula, a measured one (COD 2002433) in space group P4_2/mnm, lies 71 meV per atom below the crystal."]}, "run_times": {"this_property": ["HSE06 single point (18 atoms, 18 k-points): 21 s on 16 vCPUs (Intel Xeon).", "HSE06 DFPT permittivity and Born charges with their ground state (18 atoms, 18 k-points, further k-points of its own for the field's response): 48 s on 16 vCPUs (AMD EPYC).", "Together these used 18 vCPU-minutes."]}}